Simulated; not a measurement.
{"material": "Ca₂In on AlN(0001)", "family": "contacts to nitride semiconductors", "design": {"semiconductor": "AlN", "face": "(0001)", "contact": "Ca2In"}, "name": "Ca₂In on AlN(0001)", "semiconductor": "AlN", "semiconductor_face": "(0001)", "contact": "Ca2In", "contact_structure": "relaxed from COD 7222694", "contact_space_group": "Pnma", "spin": "none, so any magnetic order is left out", "terminating_element": null, "segregated_element": null, "method": "Periodic cells of alternating semiconductor and contact, each with two interfaces and its own orientation of the contact, which takes the strain. The learned potential PET-MAD chose each cell's endings and arrangement. Our DFT code then relaxed all but the semiconductor's middle in r²SCAN (PAW, 480 eV). A barrier joins r²SCAN's Fermi level to the bulk's HSE06 band edges through the electrostatic potential in that middle, with spin–orbit coupling in the valence edge. It is the named face's, and the interface energy is the mean of that face's and the opposite one's. The interface energy is against the bulk semiconductor and the strained contact, whose strain energy is the learned potential's, at the chemical potentials given, which are in the middle of any range that is left free, and against the pure element for any added atoms. That with no reservoir has each cell at the potentials that favour it least, of those that the two crystals allow. A relaxation has settled once its forces are under 0.12 eV/Å and the next step promises under 0.03 eV, or once they are under 0.35 eV/Å and two steps have gained under 0.03 eV.", "check_against_measurements": {"summary": "This method failed its comparison with measurements on such contacts. Against published electron barriers of 13 contacts on GaN and AlN, it was 1.16 eV off (root mean square), though studies of n-type and p-type layers differ by more than that among themselves. Within one study, the difference between two contacts was 1.00 eV off, which is worse than the 0.42 eV of predicting none. AlGaN₂, BN, most compounds and interface energies are unchecked. That comparison came before the search was made to favour stoichiometric faces, and a rerun of most of its cases was still worse than predicting none. The calculated gaps of GaN and AlN are 3.15 and 5.61 eV, against a measured 3.43 (Liu et al., MRS Proceedings) and 6.02 (Physical Review B 82, 075208, 2010). So these values are this method's, and aren't known to be a real contact's.", "properties": {}}, "notes": ["on this polar face the barrier is rough, as the potential's slope in the semiconductor's middle is followed in a straight line to the face", "every interface is clean and at 0 K; the search lets the outer 3 to 4 Å of each crystal mix, which for a reactive metal can take up most or all of the contact, as that may be only 11 Å thick", "the search is short and can miss the lowest arrangement, and the barriers have no image lowering or band bending", "the k-mesh is shifted to leave out the zone's centre, so states at a band's very edge aren't sampled; a negative barrier means that the Fermi level lies in the band, and its size is rough", "VASP supplied the band edges' small steps from the k-mesh to the true extrema, and the spin–orbit shift", "in choosing the cells, any more or less N than a stoichiometric face has was priced at whichever end of the semiconductor's range of chemical potentials favours it least", "the search could add or remove outer atoms, so the element that meets the contact needn't be the one that usually ends this face"], "electron_barrier_eV": 2.12, "hole_barrier_eV": 3.49, "hse06_band_gap_eV": 5.61, "interface_energy_J_per_m2": 1.22, "interface_energy_with_no_reservoir_J_per_m2": 1.26, "values_are": "means over the cells", "cells_without_a_result": 0, "barrier_standard_error_eV": 0.19, "barrier_standard_error_is": "from the 0.27 eV by which such a contact's cells usually scatter", "chemical_potentials_against_the_elements_eV": {"Al": -1.63, "N": -1.63, "Ca": -0.35, "In": -0.7}, "cells": [{"contact_face": "(100)", "contact_strains_percent": [0.2, -6.0], "area_angstrom2": 50.1, "formula": "Al54Ca17In8N54", "electron_barrier_eV": 2.15, "hole_barrier_eV": 3.46, "interface_energy_J_per_m2": 1.15, "rough_electron_barrier_at_the_opposite_face_eV": 2.78, "k_mesh": [6, 4, 1], "largest_force_eV_per_angstrom": 0.081, "relaxation_settled": true, "thickest_mixed_layer_angstrom": 0.0, "contact_atoms": 25, "contact_atoms_over_3.6_angstrom_from_the_semiconductors": 17, "structure_from_the_learned_potential": {"lattice_angstrom": [[0.0, 5.38, 0.0], [-9.318, 0.0, 0.0], [-2.82, -1.194, 37.78]], "species": ["In", "In", "Ca", "Ca", "Ca", "Ca", "N", "N", "N", "N", "N", "N", "Al", "Al", "Al", "Al", "Al", "Al", "N", "N", "N", "N", "N", "N", "Al", "Al", "Al", "Al", "Al", "Al", "N", "N", "N", "N", "N", "N", "Al", "Al", "Al", "Al", "Al", "Al", "N", "N", "N", "N", "N", "N", "Al", "Al", "Al", "Al", "Al", "Al", "N", "N", "N", "N", "N", "N", "Al", "Al", "Al", "Al", "Al", "Al", "N", "N", "N", "N", "N", "N", "Al", "Al", "Al", "Al", "Al", "Al", "N", "N", "N", "N", "N", "N", "Al", "Al", "Al", "Al", "Al", "Al", "N", "N", "N", "N", "N", "N", "Al", "Al", "Al", "Al", "Al", "Al", "N", "N", "N", "N", "N", "N", "Al", "Al", "Al", "Al", "Al", "Al", "In", "In", "Ca", "Ca", "Ca", "Ca", "Ca", "In", "In", "Ca", "Ca", "Ca", "Ca", "In", "In", "Ca", "Ca", "Ca", "Ca"], "cartesian_positions_angstrom": [[-5.013, 3.892, -14.582], [-0.881, 1.185, -14.619], [-1.561, 3.833, -12.325], [-4.061, 1.008, -12.289], [-8.129, 0.947, -12.107], [-6.188, 3.581, -11.886], [-4.674, 2.648, -10.352], [-6.227, 5.331, -10.376], [-3.092, 5.403, -10.343], [-7.748, 2.641, -10.355], [-1.559, 2.763, -10.247], [-9.319, 0.014, -10.307], [-3.072, 1.824, -9.666], [-4.598, 4.468, -9.682], [-6.2, 1.72, -9.648], [-7.82, 4.447, -9.654], [-1.554, 4.546, -9.61], [-0.048, 1.825, -9.662], [-4.654, 4.477, -7.795], [-3.109, 1.796, -7.772], [-6.212, 1.772, -7.776], [-7.767, 4.47, -7.778], [-1.555, 4.505, -7.735], [-9.317, 1.8, -7.768], [-4.66, 2.684, -7.176], [-6.21, 5.361, -7.172], [-1.555, 2.698, -7.171], [-3.114, 0.01, -7.16], [-7.764, 2.679, -7.166], [-9.313, 0.009, -7.159], [-6.211, 5.373, -5.282], [-7.762, 2.687, -5.278], [-3.112, 5.381, -5.272], [-4.662, 2.689, -5.284], [0.004, 0.001, -5.272], [-1.554, 2.69, -5.276], [-7.764, 4.48, -4.674], [-0.0, 1.794, -4.675], [-4.66, 4.48, -4.674], [-6.211, 1.789, -4.677], [-1.554, 4.484, -4.678], [-3.107, 1.795, -4.676], [-7.765, 4.483, -2.781], [0.0, 1.793, -2.781], [-4.659, 4.483, -2.781], [-6.212, 1.793, -2.781], [-1.553, 4.483, -2.781], [-3.106, 1.793, -2.781], [-6.212, 5.38, -2.193], [-7.765, 2.69, -2.193], [-3.106, 5.38, -2.193], [-4.659, 2.69, -2.193], [0.0, 0.0, -2.193], [-1.553, 2.69, -2.193], [-6.212, 5.38, -0.294], [-7.765, 2.69, -0.294], [-3.106, 5.38, -0.294], [-4.659, 2.69, -0.294], [0.0, 0.0, -0.294], [-1.553, 2.69, -0.294], [-7.765, 4.483, 0.294], [0.0, 1.793, 0.294], [-4.659, 4.483, 0.294], [-6.212, 1.793, 0.294], [-1.553, 4.483, 0.294], [-3.106, 1.793, 0.294], [-7.765, 4.483, 2.193], [0.0, 1.793, 2.193], [-4.659, 4.483, 2.193], [-6.212, 1.793, 2.193], [-1.553, 4.483, 2.193], [-3.106, 1.793, 2.193], [-6.212, 5.38, 2.781], [-7.765, 2.69, 2.781], [-3.106, 5.38, 2.781], [-4.659, 2.69, 2.781], [0.0, 0.0, 2.781], [-1.553, 2.69, 2.781], [-6.212, 5.38, 4.71], [-7.765, 2.69, 4.683], [-3.106, 5.38, 4.682], [-4.659, 2.69, 4.69], [0.0, 0.0, 4.69], [-1.553, 2.69, 4.709], [-7.772, 4.475, 5.26], [0.012, 1.791, 5.26], [-4.648, 4.48, 5.259], [-6.215, 1.805, 5.26], [-1.557, 4.495, 5.259], [-3.114, 1.785, 5.259], [-1.56, 4.507, 7.178], [-3.12, 1.777, 7.179], [-9.295, 1.789, 7.18], [-4.635, 4.479, 7.179], [-7.78, 4.467, 7.181], [-6.218, 1.816, 7.182], [-1.553, 2.692, 7.661], [-6.21, 5.38, 7.662], [-0.0, 5.381, 7.749], [-4.658, 2.692, 7.749], [-3.106, 0.002, 7.784], [-7.765, 2.692, 7.785], [-1.555, 2.692, 9.517], [-6.211, 5.38, 9.52], [-0.001, 5.38, 9.69], [-4.658, 2.692, 9.689], [-3.107, 0.001, 9.801], [-7.765, 2.691, 9.808], [-0.088, 1.798, 10.253], [-7.721, 4.557, 10.256], [-6.171, 1.72, 10.255], [-1.518, 4.41, 10.259], [-3.062, 1.863, 10.257], [-4.741, 4.488, 10.261], [-1.561, 2.69, 12.625], [-6.206, 5.381, 12.632], [-7.765, 2.689, 12.842], [-3.103, 5.38, 12.894], [-9.289, 5.377, 14.021], [-4.686, 2.687, 14.053], [-1.552, 2.687, 15.899], [-7.766, 2.687, 16.16], [-3.109, 5.379, 16.247], [-6.218, 5.375, 15.973], [-0.06, 5.376, 17.812], [-4.643, 2.686, 17.869], [-7.865, 2.692, 19.521], [-1.614, 2.681, 19.238], [-6.174, 5.382, 19.458], [-3.043, 5.372, 19.922], [-8.619, 5.385, 21.806], [-5.111, 2.689, 21.666], [-1.714, 2.669, 22.472]]}, "structure_relaxed_in_r2scan": {"lattice_angstrom": [[0.0, 5.38, 0.0], [-9.318, 0.0, 0.0], [-2.981, -1.157, 37.755]], "species": ["In", "In", "Ca", "Ca", "Ca", "Ca", "N", "N", "N", "N", "N", "N", "Al", "Al", "Al", "Al", "Al", "Al", "N", "N", "N", "N", "N", "N", "Al", "Al", "Al", "Al", "Al", "Al", "N", "N", "N", "N", "N", "N", "Al", "Al", "Al", "Al", "Al", "Al", "N", "N", "N", "N", "N", "N", "Al", "Al", "Al", "Al", "Al", "Al", "N", "N", "N", "N", "N", "N", "Al", "Al", "Al", "Al", "Al", "Al", "N", "N", "N", "N", "N", "N", "Al", "Al", "Al", "Al", "Al", "Al", "N", "N", "N", "N", "N", "N", "Al", "Al", "Al", "Al", "Al", "Al", "N", "N", "N", "N", "N", "N", "Al", "Al", "Al", "Al", "Al", "Al", "N", "N", "N", "N", "N", "N", "Al", "Al", "Al", "Al", "Al", "Al", "In", "In", "Ca", "Ca", "Ca", "Ca", "Ca", "In", "In", "Ca", "Ca", "Ca", "Ca", "In", "In", "Ca", "Ca", "Ca", "Ca"], "cartesian_positions_angstrom": [[-4.834, 3.852, -14.517], [-0.881, 1.158, -14.547], [-1.548, 3.809, -12.342], [-3.98, 1.021, -12.343], [-8.145, 0.939, -12.107], [-6.18, 3.585, -11.888], [-4.674, 2.654, -10.317], [-6.232, 5.329, -10.341], [-3.094, 5.411, -10.312], [-7.748, 2.642, -10.324], [-1.56, 2.765, -10.222], [-9.316, 0.017, -10.272], [-3.078, 1.829, -9.665], [-4.603, 4.475, -9.683], [-6.199, 1.72, -9.651], [-7.817, 4.447, -9.649], [-1.556, 4.551, -9.613], [-0.046, 1.827, -9.658], [-4.656, 4.478, -7.776], [-3.109, 1.799, -7.753], [-6.212, 1.773, -7.758], [-7.767, 4.469, -7.755], [-1.556, 4.508, -7.721], [-9.318, 1.801, -7.75], [-4.66, 2.686, -7.18], [-6.21, 5.362, -7.175], [-1.556, 2.701, -7.176], [-3.114, 0.012, -7.164], [-7.763, 2.678, -7.17], [-9.314, 0.01, -7.165], [-6.211, 5.374, -5.273], [-7.762, 2.688, -5.268], [-3.111, 5.382, -5.264], [-4.662, 2.691, -5.274], [0.004, 0.002, -5.264], [-1.554, 2.69, -5.268], [-7.765, 4.481, -4.682], [-0.001, 1.795, -4.683], [-4.659, 4.482, -4.681], [-6.211, 1.79, -4.684], [-1.554, 4.484, -4.686], [-3.108, 1.796, -4.684], [-7.765, 4.483, -2.781], [0.0, 1.793, -2.781], [-4.659, 4.483, -2.781], [-6.212, 1.793, -2.781], [-1.553, 4.483, -2.781], [-3.106, 1.793, -2.781], [-6.212, 5.38, -2.193], [-7.765, 2.69, -2.193], [-3.106, 5.38, -2.193], [-4.659, 2.69, -2.193], [0.0, 0.0, -2.193], [-1.553, 2.69, -2.193], [-6.212, 5.38, -0.294], [-7.765, 2.69, -0.294], [-3.106, 5.38, -0.294], [-4.659, 2.69, -0.294], [0.0, 0.0, -0.294], [-1.553, 2.69, -0.294], [-7.765, 4.483, 0.294], [0.0, 1.793, 0.294], [-4.659, 4.483, 0.294], [-6.212, 1.793, 0.294], [-1.553, 4.483, 0.294], [-3.106, 1.793, 0.294], [-7.765, 4.483, 2.193], [0.0, 1.793, 2.193], [-4.659, 4.483, 2.193], [-6.212, 1.793, 2.193], [-1.553, 4.483, 2.193], [-3.106, 1.793, 2.193], [-6.212, 5.38, 2.781], [-7.765, 2.69, 2.781], [-3.106, 5.38, 2.781], [-4.659, 2.69, 2.781], [0.0, 0.0, 2.781], [-1.553, 2.69, 2.781], [-6.211, 5.38, 4.697], [-7.764, 2.69, 4.674], [-3.106, 5.379, 4.673], [-4.659, 2.69, 4.68], [0.001, -0.0, 4.681], [-1.552, 2.69, 4.696], [-7.771, 4.475, 5.271], [0.012, 1.791, 5.27], [-4.648, 4.48, 5.269], [-6.215, 1.804, 5.271], [-1.556, 4.494, 5.268], [-3.113, 1.785, 5.268], [-1.559, 4.504, 7.171], [-3.12, 1.777, 7.169], [-9.295, 1.789, 7.174], [-4.637, 4.479, 7.172], [-7.778, 4.467, 7.176], [-6.218, 1.814, 7.175], [-1.554, 2.69, 7.684], [-6.209, 5.38, 7.689], [-0.0, 5.379, 7.77], [-4.657, 2.69, 7.77], [-3.105, 0.001, 7.806], [-7.764, 2.689, 7.809], [-1.555, 2.69, 9.528], [-6.208, 5.38, 9.536], [-0.001, 5.378, 9.688], [-4.656, 2.691, 9.684], [-3.104, -0.0, 9.782], [-7.764, 2.689, 9.794], [-0.084, 1.794, 10.277], [-7.722, 4.553, 10.28], [-6.166, 1.726, 10.285], [-1.519, 4.412, 10.282], [-3.066, 1.858, 10.287], [-4.731, 4.483, 10.29], [-1.565, 2.689, 12.646], [-6.194, 5.382, 12.656], [-7.768, 2.69, 12.899], [-3.095, 5.381, 12.978], [-9.269, 5.379, 14.127], [-4.7, 2.69, 14.15], [-1.537, 2.691, 15.958], [-7.758, 2.691, 16.183], [-3.095, 5.383, 16.311], [-6.219, 5.38, 16.063], [-0.055, 5.378, 17.873], [-4.647, 2.688, 17.946], [-7.854, 2.688, 19.532], [-1.623, 2.681, 19.295], [-6.159, 5.376, 19.579], [-3.052, 5.373, 19.982], [-8.578, 5.377, 21.875], [-5.142, 2.687, 21.688], [-1.736, 2.661, 22.508]]}}, {"contact_face": "(101)", "contact_strains_percent": [1.2, 0.2], "area_angstrom2": 66.8, "formula": "Al72Ca21In11N72", "electron_barrier_eV": 2.09, "hole_barrier_eV": 3.52, "interface_energy_J_per_m2": 1.29, "rough_electron_barrier_at_the_opposite_face_eV": 2.83, "k_mesh": [6, 2, 1], "largest_force_eV_per_angstrom": 0.087, "relaxation_settled": true, "thickest_mixed_layer_angstrom": 0.0, "contact_atoms": 32, "contact_atoms_over_3.6_angstrom_from_the_semiconductors": 21, "structure_from_the_learned_potential": {"lattice_angstrom": [[0.0, 5.38, 0.0], [-12.424, 0.0, 0.0], [-4.264, 1.761, 37.912]], "species": ["In", "In", "Ca", "Ca", "Ca", "Ca", "Ca", "N", "N", "N", "N", "N", "N", "N", "N", "Al", "Al", "Al", "Al", "Al", "Al", "Al", "Al", "N", "N", "N", "N", "N", "N", "N", "N", "Al", "Al", "Al", "Al", "Al", "Al", "Al", "Al", "N", "N", "N", "N", "N", "N", "N", "N", "Al", "Al", "Al", "Al", "Al", "Al", "Al", "Al", "N", "N", "N", "N", "N", "N", "N", "N", "Al", "Al", "Al", "Al", "Al", "Al", "Al", "Al", "N", "N", "N", "N", "N", "N", "N", "N", "Al", "Al", "Al", "Al", "Al", "Al", "Al", "Al", "N", "N", "N", "N", "N", "N", "N", "N", "Al", "Al", "Al", "Al", "Al", "Al", "Al", "Al", "N", "N", "N", "N", "N", "N", "N", "N", "Al", "Al", "Al", "Al", "Al", "Al", "Al", "Al", "N", "N", "N", "N", "N", "N", "N", "N", "Al", "Al", "Al", "Al", "Al", "Al", "Al", "Al", "N", "N", "N", "N", "N", "N", "N", "N", "Al", "Al", "Al", "Al", "Al", "Al", "Al", "Al", "In", "In", "In", "Ca", "Ca", "Ca", "Ca", "In", "Ca", "Ca", "Ca", "Ca", "In", "In", "Ca", "Ca", "Ca", "In", "Ca", "Ca", "In", "Ca", "Ca", "Ca", "In"], "cartesian_positions_angstrom": [[-1.401, 1.095, -14.382], [-11.708, 3.679, -14.205], [-1.907, 3.824, -12.232], [-4.255, 0.973, -12.2], [-11.406, 0.962, -12.03], [-6.202, 3.618, -11.964], [-9.401, 3.604, -12.0], [-4.667, 2.65, -10.401], [-6.167, 5.325, -10.363], [-7.771, 2.711, -10.384], [-9.377, 5.329, -10.365], [-3.085, 5.382, -10.351], [-10.857, 2.657, -10.323], [-0.015, 0.043, -10.212], [-1.556, 2.764, -10.204], [-6.229, 1.734, -9.717], [-9.305, 1.737, -9.696], [-3.07, 1.809, -9.667], [-7.778, 4.51, -9.671], [-4.597, 4.453, -9.675], [-10.927, 4.455, -9.631], [-0.041, 1.849, -9.6], [-1.542, 4.551, -9.573], [-6.216, 1.782, -7.819], [-9.307, 1.779, -7.798], [-7.764, 4.484, -7.794], [-4.65, 4.469, -7.79], [-3.114, 1.789, -7.774], [-10.871, 4.474, -7.751], [-12.421, 1.81, -7.723], [-1.561, 4.504, -7.705], [-7.762, 2.683, -7.194], [-6.206, 5.373, -7.19], [-4.667, 2.679, -7.182], [-9.317, 5.375, -7.17], [-1.563, 2.698, -7.154], [-10.856, 2.684, -7.159], [-3.118, 0.006, -7.147], [-12.418, 0.01, -7.146], [-9.312, -0.001, -5.28], [-10.862, 2.687, -5.27], [-6.213, 5.378, -5.294], [-7.761, 2.686, -5.295], [-3.116, 5.381, -5.264], [-4.665, 2.689, -5.287], [0.005, 0.0, -5.261], [-1.56, 2.689, -5.265], [-10.867, 4.482, -4.674], [0.0, 1.795, -4.675], [-7.763, 4.479, -4.683], [-9.313, 1.791, -4.677], [-4.664, 4.481, -4.677], [-6.212, 1.79, -4.682], [-1.554, 4.485, -4.675], [-3.111, 1.794, -4.672], [-10.871, 4.483, -2.781], [0.0, 1.793, -2.781], [-7.765, 4.483, -2.781], [-9.318, 1.793, -2.781], [-4.659, 4.483, -2.781], [-6.212, 1.793, -2.781], [-1.553, 4.483, -2.781], [-3.106, 1.793, -2.781], [-9.318, 0.0, -2.193], [-10.871, 2.69, -2.193], [-6.212, 5.38, -2.193], [-7.765, 2.69, -2.193], [-3.106, 5.38, -2.193], [-4.659, 2.69, -2.193], [0.0, 0.0, -2.193], [-1.553, 2.69, -2.193], [-9.318, 0.0, -0.294], [-10.871, 2.69, -0.294], [-6.212, 5.38, -0.294], [-7.765, 2.69, -0.294], [-3.106, 5.38, -0.294], [-4.659, 2.69, -0.294], [0.0, 0.0, -0.294], [-1.553, 2.69, -0.294], [-10.871, 4.483, 0.294], [0.0, 1.793, 0.294], [-7.765, 4.483, 0.294], [-9.318, 1.793, 0.294], [-4.659, 4.483, 0.294], [-6.212, 1.793, 0.294], [-1.553, 4.483, 0.294], [-3.106, 1.793, 0.294], [-10.871, 4.483, 2.193], [0.0, 1.793, 2.193], [-7.765, 4.483, 2.193], [-9.318, 1.793, 2.193], [-4.659, 4.483, 2.193], [-6.212, 1.793, 2.193], [-1.553, 4.483, 2.193], [-3.106, 1.793, 2.193], [-9.318, 0.0, 2.781], [-10.871, 2.69, 2.781], [-6.212, 5.38, 2.781], [-7.765, 2.69, 2.781], [-3.106, 5.38, 2.781], [-4.659, 2.69, 2.781], [0.0, 0.0, 2.781], [-1.553, 2.69, 2.781], [-9.324, 0.002, 4.69], [-10.87, 2.694, 4.708], [-6.213, 5.379, 4.702], [-7.769, 2.689, 4.688], [-3.099, 5.38, 4.688], [-4.658, 2.688, 4.682], [0.002, -0.002, 4.689], [-1.552, 2.692, 4.703], [-10.873, 4.493, 5.273], [-0.0, 1.785, 5.259], [-7.777, 4.48, 5.254], [-9.315, 1.789, 5.266], [-4.648, 4.478, 5.25], [-6.212, 1.804, 5.252], [-1.548, 4.49, 5.267], [-3.111, 1.791, 5.258], [-4.636, 4.474, 7.159], [-6.211, 1.815, 7.165], [-7.786, 4.479, 7.168], [-3.116, 1.789, 7.173], [-12.424, 1.773, 7.178], [-9.311, 1.784, 7.191], [-1.542, 4.498, 7.195], [-10.874, 4.501, 7.21], [-6.207, 5.378, 7.649], [-1.556, 2.689, 7.696], [-10.875, 2.69, 7.7], [-4.656, 2.693, 7.752], [-3.105, 0.005, 7.753], [-7.765, 2.695, 7.745], [-9.313, 0.001, 7.778], [-0.002, 5.38, 7.796], [-6.198, 5.371, 9.503], [-1.552, 2.681, 9.576], [-10.895, 2.691, 9.583], [-4.658, 2.69, 9.71], [-3.11, 0.009, 9.692], [-7.777, 2.693, 9.69], [-9.298, 0.005, 9.766], [-0.007, 5.379, 9.838], [-6.226, 1.74, 10.2], [-4.685, 4.507, 10.232], [-12.439, 1.853, 10.225], [-7.678, 4.493, 10.248], [-3.077, 1.804, 10.284], [-9.362, 1.835, 10.244], [-1.617, 4.423, 10.296], [-10.837, 4.428, 10.319], [-6.107, 0.085, 12.416], [-1.927, 2.834, 12.717], [-10.674, 2.808, 12.774], [-0.044, 0.072, 13.001], [-8.993, 0.111, 13.191], [-5.236, 2.785, 13.281], [-3.198, 0.121, 14.234], [-6.251, 0.106, 15.438], [-0.364, 2.788, 15.524], [-8.116, 2.795, 15.85], [-10.617, 0.097, 16.818], [-4.092, 2.802, 16.99], [-1.456, 0.107, 17.04], [-9.858, 2.788, 18.557], [-7.199, 0.107, 18.482], [-0.641, 2.793, 19.097], [-3.235, 0.098, 19.661], [-5.26, 2.814, 20.022], [-10.73, 0.095, 20.372], [-8.233, 2.812, 21.343], [-0.917, 0.059, 22.228], [-2.748, 2.752, 22.177], [-6.016, 0.15, 21.844], [0.947, 2.758, 22.928], [-9.026, 0.11, 23.167]]}, "structure_relaxed_in_r2scan": {"lattice_angstrom": [[0.0, 5.38, 0.0], [-12.424, 0.0, 0.0], [-4.313, 1.742, 37.9]], "species": ["In", "In", "Ca", "Ca", "Ca", "Ca", "Ca", "N", "N", "N", "N", "N", "N", "N", "N", "Al", "Al", "Al", "Al", "Al", "Al", "Al", "Al", "N", "N", "N", "N", "N", "N", "N", "N", "Al", "Al", "Al", "Al", "Al", "Al", "Al", "Al", "N", "N", "N", "N", "N", "N", "N", "N", "Al", "Al", "Al", "Al", "Al", "Al", "Al", "Al", "N", "N", "N", "N", "N", "N", "N", "N", "Al", "Al", "Al", "Al", "Al", "Al", "Al", "Al", "N", "N", "N", "N", "N", "N", "N", "N", "Al", "Al", "Al", "Al", "Al", "Al", "Al", "Al", "N", "N", "N", "N", "N", "N", "N", "N", "Al", "Al", "Al", "Al", "Al", "Al", "Al", "Al", "N", "N", "N", "N", "N", "N", "N", "N", "Al", "Al", "Al", "Al", "Al", "Al", "Al", "Al", "N", "N", "N", "N", "N", "N", "N", "N", "Al", "Al", "Al", "Al", "Al", "Al", "Al", "Al", "N", "N", "N", "N", "N", "N", "N", "N", "Al", "Al", "Al", "Al", "Al", "Al", "Al", "Al", "In", "In", "In", "Ca", "Ca", "Ca", "Ca", "In", "Ca", "Ca", "Ca", "Ca", "In", "In", "Ca", "Ca", "Ca", "In", "Ca", "Ca", "In", "Ca", "Ca", "Ca", "In"], "cartesian_positions_angstrom": [[-1.386, 1.106, -14.367], [-11.641, 3.709, -14.173], [-1.84, 3.816, -12.267], [-4.166, 0.992, -12.275], [-11.43, 0.969, -12.041], [-6.188, 3.627, -11.973], [-9.403, 3.612, -11.998], [-4.664, 2.652, -10.37], [-6.173, 5.329, -10.328], [-7.77, 2.711, -10.354], [-9.372, 5.332, -10.325], [-3.082, 5.391, -10.328], [-10.857, 2.657, -10.286], [-0.015, 0.047, -10.186], [-1.554, 2.766, -10.189], [-6.221, 1.736, -9.721], [-9.307, 1.74, -9.691], [-3.072, 1.812, -9.673], [-7.775, 4.509, -9.666], [-4.596, 4.462, -9.683], [-10.928, 4.459, -9.63], [-0.041, 1.85, -9.596], [-1.546, 4.553, -9.58], [-6.215, 1.782, -7.802], [-9.308, 1.779, -7.776], [-7.766, 4.479, -7.773], [-4.651, 4.471, -7.776], [-3.116, 1.792, -7.759], [-10.871, 4.474, -7.732], [-12.422, 1.811, -7.706], [-1.562, 4.506, -7.696], [-7.76, 2.679, -7.195], [-6.206, 5.373, -7.196], [-4.667, 2.682, -7.188], [-9.317, 5.374, -7.172], [-1.566, 2.7, -7.161], [-10.857, 2.684, -7.161], [-3.118, 0.009, -7.154], [-12.42, 0.01, -7.153], [-9.313, -0.001, -5.27], [-10.86, 2.687, -5.26], [-6.211, 5.378, -5.286], [-7.762, 2.689, -5.284], [-3.117, 5.384, -5.257], [-4.668, 2.688, -5.279], [0.003, 0.0, -5.252], [-1.56, 2.689, -5.257], [-10.868, 4.482, -4.681], [0.001, 1.796, -4.683], [-7.762, 4.481, -4.689], [-9.312, 1.791, -4.682], [-4.663, 4.48, -4.684], [-6.214, 1.79, -4.688], [-1.556, 4.485, -4.684], [-3.112, 1.797, -4.68], [-10.871, 4.483, -2.781], [0.0, 1.793, -2.781], [-7.765, 4.483, -2.781], [-9.318, 1.793, -2.781], [-4.659, 4.483, -2.781], [-6.212, 1.793, -2.781], [-1.553, 4.483, -2.781], [-3.106, 1.793, -2.781], [-9.318, 0.0, -2.193], [-10.871, 2.69, -2.193], [-6.212, 5.38, -2.193], [-7.765, 2.69, -2.193], [-3.106, 5.38, -2.193], [-4.659, 2.69, -2.193], [0.0, 0.0, -2.193], [-1.553, 2.69, -2.193], [-9.318, 0.0, -0.294], [-10.871, 2.69, -0.294], [-6.212, 5.38, -0.294], [-7.765, 2.69, -0.294], [-3.106, 5.38, -0.294], [-4.659, 2.69, -0.294], [0.0, 0.0, -0.294], [-1.553, 2.69, -0.294], [-10.871, 4.483, 0.294], [0.0, 1.793, 0.294], [-7.765, 4.483, 0.294], [-9.318, 1.793, 0.294], [-4.659, 4.483, 0.294], [-6.212, 1.793, 0.294], [-1.553, 4.483, 0.294], [-3.106, 1.793, 0.294], [-10.871, 4.483, 2.193], [0.0, 1.793, 2.193], [-7.765, 4.483, 2.193], [-9.318, 1.793, 2.193], [-4.659, 4.483, 2.193], [-6.212, 1.793, 2.193], [-1.553, 4.483, 2.193], [-3.106, 1.793, 2.193], [-9.318, 0.0, 2.781], [-10.871, 2.69, 2.781], [-6.212, 5.38, 2.781], [-7.765, 2.69, 2.781], [-3.106, 5.38, 2.781], [-4.659, 2.69, 2.781], [0.0, 0.0, 2.781], [-1.553, 2.69, 2.781], [-9.321, 0.001, 4.68], [-10.869, 2.693, 4.696], [-6.212, 5.38, 4.692], [-7.768, 2.69, 4.678], [-3.101, 5.38, 4.678], [-4.658, 2.689, 4.673], [0.002, -0.002, 4.679], [-1.553, 2.692, 4.692], [-10.872, 4.492, 5.277], [0.001, 1.785, 5.267], [-7.775, 4.48, 5.264], [-9.313, 1.789, 5.273], [-4.648, 4.478, 5.26], [-6.212, 1.805, 5.262], [-1.549, 4.491, 5.272], [-3.111, 1.79, 5.266], [-4.639, 4.475, 7.154], [-6.212, 1.814, 7.16], [-7.781, 4.477, 7.162], [-3.116, 1.788, 7.166], [-12.422, 1.775, 7.168], [-9.311, 1.787, 7.179], [-1.547, 4.495, 7.18], [-10.872, 4.498, 7.191], [-6.206, 5.38, 7.682], [-1.556, 2.687, 7.718], [-10.872, 2.691, 7.727], [-4.656, 2.692, 7.773], [-3.107, 0.004, 7.779], [-7.766, 2.692, 7.776], [-9.311, 0.001, 7.792], [-0.003, 5.375, 7.805], [-6.197, 5.382, 9.527], [-1.549, 2.682, 9.586], [-10.882, 2.692, 9.603], [-4.652, 2.689, 9.702], [-3.112, 0.003, 9.701], [-7.775, 2.69, 9.702], [-9.296, -0.002, 9.741], [-0.007, 5.367, 9.794], [-6.216, 1.75, 10.249], [-4.688, 4.501, 10.264], [-12.432, 1.835, 10.228], [-7.679, 4.494, 10.274], [-3.076, 1.801, 10.31], [-9.357, 1.82, 10.293], [-1.607, 4.426, 10.312], [-10.839, 4.438, 10.328], [-6.11, 0.073, 12.438], [-1.912, 2.82, 12.731], [-10.727, 2.774, 12.786], [-0.047, 0.059, 13.081], [-9.002, 0.077, 13.253], [-5.294, 2.775, 13.372], [-3.201, 0.11, 14.249], [-6.242, 0.107, 15.463], [-0.388, 2.783, 15.6], [-8.092, 2.795, 15.976], [-10.632, 0.092, 16.884], [-4.078, 2.798, 17.052], [-1.485, 0.098, 17.036], [-9.87, 2.782, 18.609], [-7.223, 0.105, 18.525], [-0.648, 2.791, 19.114], [-3.234, 0.094, 19.697], [-5.286, 2.807, 20.068], [-10.729, 0.091, 20.415], [-8.264, 2.802, 21.376], [-0.905, 0.056, 22.309], [-2.749, 2.759, 22.193], [-6.0, 0.14, 21.857], [0.938, 2.748, 22.967], [-8.983, 0.098, 23.244]]}}], "notes_on_the_results": {"notes": ["the search could add or remove atoms at the chemical potentials given, as if from a reservoir, and the interface energy includes what that gained; had the two crystals been their only source, with pure elements left over, the same cells would give 1.26 J/m², or less if those elements reacted in turn"]}, "run_times": ["structure search with the learned potential PET-MAD, 2 runs (133 to 176 atoms): 491 to 676 s each on 16 vCPUs (AMD EPYC, Intel Xeon).", "r²SCAN relaxation in our DFT code, 2 runs (133 to 176 atoms): 326 to 392 s each on 16 vCPUs (Intel Xeon).", "r²SCAN single point in our DFT code (133 atoms): 449 s on 16 vCPUs (Intel Xeon).", "r²SCAN single point in our DFT code (176 atoms): 170 s on 16 vCPUs (AMD EPYC)."]}